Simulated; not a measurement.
{"formula": "FeB4O7", "space_group": "P2_1/m", "property": "Bader charges", "method": {"name": "r²SCAN+U (U = 2.5 eV on Fe), with Bader's analysis of the density", "program": "our DFT code", "known_error": "In our tests on over 100 crystals, our DFT code's and VASP's mean charges of an element differed by 0.01 e in the median, and by about 0.3 e at most, in perchlorates, where our DFT code's match a calculation with all the electrons."}, "notes": ["A Bader charge is not an oxidation state: in a salt it's usually smaller, and in an alloy it also counts how the atoms share the space.", "Our own script averages the atoms' charges, and gives any maximum of the density on a bond between two like atoms of a non-metal or metalloid to those atoms.", "The remaining notes are on the crystal's structure and ground state.", "In our tests on oxides, the gap in r²SCAN with a U missed measured ones by 0.5 eV on average, and was about as often too wide as too narrow.", "r²SCAN+U can choose the wrong magnetic order, or give one to a crystal that really has none.", "With a U, an order of the d orbitals can distort a crystal far more than it really does."], "values": {"mean_charges_e": {"Fe": 1.53, "B": 2.44, "O": -1.61}, "mean_basin_volumes_Å3": {"Fe": 9.8, "B": 1.2, "O": 11.1}}, "structure": {"cell": {"a": 6.322, "b": 5.188, "c": 6.362, "beta": 117.66}, "sites": [["Fe", "2e", 0.2276, 0.25, 0.2258], ["B", "2e", 0.6847, 0.25, 0.9213], ["B", "2e", 0.9188, 0.25, 0.6817], ["B", "4f", 0.296, 0.5002, 0.7056], ["O", "2e", 0.1922, 0.25, 0.756], ["O", "2e", 0.7569, 0.25, 0.1924], ["O", "2e", 0.913, 0.25, 0.9104], ["O", "4f", 0.1913, 0.5228, 0.452], ["O", "4f", 0.4488, 0.5233, 0.1874]], "relaxed_in": "r²SCAN+U (U = 2.5 eV on Fe)", "starting_structure": "a calculated one from the Materials Project"}, "ground_state": {"method": "r²SCAN+U", "program": "our DFT code", "energy_above_hull_meV_per_atom": 7, "magnetic_order": "antiferromagnetic"}, "notes_on_the_results": {"notes": ["The remaining notes are on the crystal's structure and ground state.", "The crystal's structure is within 0.1 Å of space group Cmcm.", "The crystal's relaxation began in space group Cmcm with 24 atoms in the primitive cell, and didn't keep that symmetry."]}, "run_times": {"this_property": ["Our DFT code, r²SCAN+U single point with Bader charges (48 atoms, 108 k-points, spin-polarised): 2.2 min on 16 vCPUs (AMD EPYC)."]}}